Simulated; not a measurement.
{"formula": "Ba2Ga5Sn3", "space_group": "C2/c", "property": "relaxed structure and formation energy", "method": {"name": "r²SCAN", "program": "dft", "known_error": "On alloys and other crystals with few anions or none in our tests, it missed measured formation enthalpies by 0.05 eV per atom and volumes by 1.5% on average. Its competing phases and elements may have used any of our builds. Put on one zero, their energies agreed within 0.13 meV per atom in nine of ten, but about one magnetic run in fifty ended in another state."}, "notes": ["A learned potential took the relaxation's first steps, and DFT finished it. No distortion of lower symmetry was looked for, except any that an order of spins or orbitals brings, so the crystal may be unstable against one.", "The values with spin–orbit coupling rest on a further run, with no atom moved. All the others leave it out.", "The hull is built from a list of measured and predicted phases of these elements, in the same method. Most of those were relaxed by a learned potential and then loosely by DFT, which in a few left the potential's cell as it was.", "The states at the Fermi level are averaged over about 0.1 eV.", "A label such as Ga1 counts that element's sites, in the structure's order.", "The formation energy is relative to bcc Ba, α-Ga and grey Sn.", "Our list of phases has no other structure of this formula, so none was compared.", "r²SCAN puts grey tin, the reference for Sn, about 0.1 eV per atom too far below white tin, the metal (against the real difference in Mehl et al., arXiv:2010.07168). So a metal's formation energy can be about 0.1 eV too high for each Sn atom, as our fit to measured intermetallics also finds, with a wide scatter. That changes its energy above the hull only where elemental Sn is a competing phase."], "values": {"formation_energy_eV_per_atom": -0.45, "energy_above_hull_meV_per_atom": 25, "cohesive_energy_eV_per_atom": 3.26, "band_gap_eV": 0.0, "states_at_fermi_level_per_eV_per_atom": 0.28, "unenhanced_sommerfeld_coefficient_mJ_per_K2_per_mol_of_atoms": 0.66, "density_g_per_cm3": 6.23, "volume_Å3_per_atom": 26.12, "magnetic_order": "none", "formation_energy_with_spin_orbit_eV_per_atom": -0.45, "band_gap_with_spin_orbit_eV": 0.0, "states_at_fermi_level_with_spin_orbit_per_eV_per_atom": 0.28, "dimensions_of_bonding": 3, "is_polar": false, "nearest_neighbours_Å": {"Ga–Ga": 2.62, "Ga–Sn": 2.74, "Ba–Ga": 3.52}, "neighbours": {"Ba": "11 Ga at 3.52 to 3.97 Å and 7 Sn at 3.63 to 3.88 Å", "Ga1": "4 Sn (2 at 2.81 and 2 at 2.84 Å), 4 Ga (2 at 3.52 and 2 at 3.63 Å) and 4 Ba (2 at 3.52 and 2 at 3.66 Å)", "Ga2": "2 Ga at 2.62 and 2.65 Å, 3 Sn (1 at 2.74, 1 at 2.83 and 1 at 2.91 Å) and 5 Ba at 3.61 to 3.97 Å", "Ga3": "2 Ga at 2.62 and 2.65 Å, 3 Sn (1 at 2.84, 1 at 2.88 and 1 at 3.40 Å) and 4 Ba (1 at 3.54, 1 at 3.56 and 2 at 3.69 Å) [3 more Ga at 3.51 to 3.63 Å]", "Sn1": "6 Ga (2 at 2.83, 2 at 2.91 and 2 at 3.40 Å), 2 Sn at 3.51 Å and 4 Ba (2 at 3.63 and 2 at 3.76 Å)", "Sn2": "5 Ga at 2.74 to 2.88 Å and 5 Ba at 3.73 to 3.88 Å"}, "lowest_mixture_of_other_formulas": [{"formula": "BaGa4", "space_group": "I4/mmm", "share_of_atoms": 0.625, "formation_energy_eV_per_atom": -0.509, "structure_is_from": "the Materials Project"}, {"formula": "BaSn2", "space_group": "P-3m1", "share_of_atoms": 0.225, "formation_energy_eV_per_atom": -0.696, "structure_is_from": "the Materials Project"}, {"formula": "Sn", "share_of_atoms": 0.15}], "energy_above_that_mixture_meV_per_atom": 25}, "structure": {"cell": {"a": 15.46, "b": 10.582, "c": 7.027, "beta": 114.66}, "sites": [["Ba", "8f", 0.1268, 0.2431, 0.126], ["Ga", "4e", 0, 0.0048, 0.25], ["Ga", "8f", 0.1342, 0.3815, 0.6368], ["Ga", "8f", 0.2417, 0.4959, 0.9938], ["Sn", "4e", 0, 0.496, 0.25], ["Sn", "8f", 0.1273, 0.1231, 0.6261]], "relaxed_in": "r²SCAN", "before_relaxation": {"source": "a calculated one from the Alexandria database", "space_group": "C2/c", "cell": {"a": 15.598, "b": 10.701, "c": 7.116, "beta": 114.66}, "sites": [["Ba", "8f", 0.1267, 0.243, 0.1256], ["Ga", "4e", 0, 0.0053, 0.25], ["Ga", "8f", 0.1344, 0.3817, 0.6363], ["Ga", "8f", 0.2425, 0.4955, 0.9945], ["Sn", "4e", 0, 0.4964, 0.25], ["Sn", "8f", 0.1273, 0.123, 0.6266]]}}, "notes_on_the_results": {"notes": ["The relaxed crystal is itself among the listed phases, one from Alexandria.", "No moments survive from a start with parallel spins.", "Its electrons could fill whole bands, but these overlap the next by at least 1.16 eV."]}, "run_times": {"relaxation_and_ground_state": ["The learned potential PET-MAD, first guess at the structure, which DFT may not use (20 atoms): 11 s on 4 vCPUs (AMD EPYC).", "r²SCAN single point, 3 runs (20 atoms): from 8 s (72 k-points, light settings) to 16 s (72 k-points, spin-polarised, light settings) on 16 vCPUs (AMD EPYC), summing to 35 s.", "r²SCAN relaxation, 3 runs (20 atoms): from 47 s (105 k-points, 10 steps) to 55 s (192 k-points, 6 steps) on 16 vCPUs (AMD EPYC), summing to 2.6 min.", "r²SCAN single point with band energies (20 atoms, 96 k-points, bands at 172 k-points): 43 s on 16 vCPUs (AMD EPYC).", "r²SCAN single point with density of states (20 atoms, 36 k-points, 288-point k-mesh for the density of states): 25 s on 16 vCPUs (AMD EPYC).", "r²SCAN+SOC single point with density of states (20 atoms, 36 k-points, 288-point k-mesh for the density of states): 3.0 min on 16 vCPUs (Intel Xeon).", "Together these used 2.0 vCPU-hours."]}}